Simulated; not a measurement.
{"formula": "CoPd2Ag", "space_group": "R-3m", "property": "electric field gradients and quadrupole couplings", "method": {"name": "r²SCAN", "program": "our DFT code", "known_error": "In our tests on 74 crystals, none a known magnet or with a U, 83 quadrupole couplings lay typically 10% from the measured ones, but small ones can be far off, and in four salts with nearly degenerate d orbitals Fe's Mössbauer splittings were mostly 1.6 to 3 times too large."}, "notes": ["The gradients are for atoms at rest. Vzz is the tensor's principal value of largest size. A coupling is the size of eQVzz/h, for the isotope's tabulated quadrupole moment Q (Stone, IAEA, INDC(NDS)-0833, 2021).", "The gradient at Pd is what is left of large parts that cancel. In our repeats of gradients over 0.3 × 10²¹ V/m² that passed our other checks, our DFT code's and VASP's sizes differed by over a quarter at 3 of 36 sites of Pd and 12 of 55 of Pt.", "The gradients are those of the magnetic state, whose order, uneven filling of the orbitals or slight distortion can give a site a gradient or an asymmetry that the structure's symmetry forbids. Where it makes a site's atoms differ, the largest is given. An NQR line leaves out the hyperfine field of that order, which would split it.", "The remaining notes are on the crystal's structure and ground state.", "r²SCAN puts the magnetic metals Cr, Fe and Co too low in energy beside many of their compounds, so one that has been made can seem unstable, most of all where that element is among its competing phases.", "r²SCAN can give a metal moments that are too large, or that the real one lacks, and can choose the wrong order."], "caution": "Some of these results are doubtful; see the notes after them.", "values": {"sites": {"Co": {"Vzz_1e21_V_per_m2": -0.46, "asymmetry": 0.0, "Vzz_axis": "along c", "isotope": "59Co", "quadrupole_coupling_size_MHz": 4.64, "highest_NQR_line_MHz": 0.993}, "Pd": {"Vzz_1e21_V_per_m2": 5.42, "asymmetry": 0.0, "isotope": "105Pd", "quadrupole_coupling_size_MHz": 86.5, "highest_NQR_line_MHz": 25.9}, "Ag": {"Vzz_1e21_V_per_m2": -1.01, "asymmetry": 0.0}}}, "structure": {"cell": {"a": 2.756, "c": 26.736}, "sites": [["Co", "3a", 0, 0, 0], ["Pd", "6c", 0, 0, 0.2562], ["Ag", "3b", 0, 0, 0.5]], "relaxed_in": "r²SCAN", "starting_structure": "a calculated one from the Alexandria database"}, "ground_state": {"method": "r²SCAN", "program": "our DFT code", "energy_above_hull_meV_per_atom": 78, "magnetic_order": "ferromagnetic"}, "notes_on_the_results": {"notes": ["By Löwdin's projections, Co's d orbitals hold 7.59 electrons, and dxy + dx²−y² − (dxz + dyz)/2 − dz² is +0.11, with z along the axis of Vzz. These counts move charge from anions to cations, so they compare only between sites with like neighbours, and to about 0.03 electron. A positive imbalance makes Vzz more positive, but uneven p orbitals, which aren't counted, often outweigh it.", "At Pd and Ag, a coarser mesh of k-points may change the gradient by up to a quarter, or by 0.04 × 10²¹ V/m² where it is small."]}, "run_times": {"this_property": ["Our DFT code, r²SCAN single point with electric field gradients, 2 runs (4 atoms, spin-polarised): 1.8 min (6,912 k-points) and 5.9 min (21,296 k-points) on 16 vCPUs (Intel Xeon).", "Our DFT code, r²SCAN single point (4 atoms, 6,272 k-points, spin-polarised): 1.9 min on 16 vCPUs (Intel Xeon).", "Together these used 2.6 vCPU-hours."]}}